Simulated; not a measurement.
{"formula": "Ni2Zn5", "space_group": "P4/mbm", "property": "orbital make-up of the electronic states", "method": {"name": "r²SCAN, with Löwdin's projections of the states", "program": "our DFT code", "known_error": "In our tests on 61 crystals, our DFT code and VASP agreed within 0.05 eV on a centre and 1 point on a share nine times in ten, but another choice of orbitals often changes a share by 10 to 60% of itself, and typically moves a centre by 0.1 eV, or by 0.3 for an early metal's d and 0.7 for a metal's p."}, "notes": ["Our DFT code projects the states on free atoms' orbitals, made orthogonal by Löwdin's method, and our own script averages over energy, so counts and shares are approximate.", "A shell's centre is the mean energy of the middle 80% of its filled states, over all its element's atoms, and its marks are the means around their 10% and 90% points. Its count includes its share of the bonds, so a formally empty shell has one too.", "In our tests against measurement (in arXiv:1505.05245 and arXiv:2007.11150), r²SCAN put the d states of Zn and Cd 1.6 to 3.2 eV too high.", "Energies are from the Fermi level, and states are counted down to −12 eV, or −17 for Zn 3d. A shell may have gaps between its marks, so its centre is a mean and needn't be a level. Weight in a distant band can pull a mark far out, and the centre too.", "Densities of states are of both spins, and are converged to about 5%, except beside narrow peaks and in dips. Those at the Fermi level are averaged over about 0.1 eV, so beside a steep edge they take in its tail."], "caution": "Some of these results are doubtful; see the notes after them.", "values": {"filled_shells": {"Ni 3d": {"electrons_per_atom": 9.1, "centre_eV": -1.91, "lower_mark_eV": -3.3, "upper_mark_eV": -0.9}, "Zn 3d": {"electrons_per_atom": 10.0, "centre_eV": -7.67, "lower_mark_eV": -8.3, "upper_mark_eV": -7.1}}, "states_at_the_fermi_level_per_eV_per_atom": 0.37, "mean_states_per_eV_per_atom_in_ranges_from_the_fermi_level": {"−1.5 to 0 eV": 0.67, "−0.3 to 0 eV": 0.4, "0 to 0.3 eV": 0.35, "0 to 1.5 eV": 0.28}, "shares_at_the_fermi_level_percent": {"Ni 3d": 42, "Zn 3d": 1, "the rest": 56}, "states_at_the_fermi_level_per_eV_per_atom_of_its_element": {"Ni 3d": 0.55, "Zn 3d": 0.007}}, "structure": {"cell": {"a": 8.483, "c": 2.551}, "sites": [["Ni", "4g", 0.1807, 0.6807, 0], ["Zn", "2c", 0, 0.5, 0.5], ["Zn", "8j", 0.0617, 0.2071, 0.5]], "relaxed_in": "r²SCAN", "starting_structure": "a calculated one from the Alexandria database"}, "ground_state": {"method": "r²SCAN", "program": "our DFT code", "energy_above_hull_meV_per_atom": 43, "magnetic_order": "none"}, "notes_on_the_results": {"notes": ["Within 1.5 eV of the Fermi level the density of states, per eV and atom and averaged over about 0.1 eV, is highest (1.36) at −1.10 eV. It stays above half of that from −2.38 to −0.83 eV, which reaches beyond those 1.5 eV. Within 1.5 eV of the Fermi level it is lowest (0.23) at +1.05 eV.", "The rest of the states lies in shells that aren't named, such as most elements' outer s, or in no orbital, as between the atoms. At the Fermi level it is so large that the named shells are a poor description. Most metals' empty p shells aren't projected on, so their neighbours' counts and shares take in part of that weight."]}, "run_times": {"this_property": ["Our DFT code, r²SCAN single point with density of states (14 atoms, 350 k-points, 1,664-point k-mesh for the density of states): 31 s on 16 vCPUs (AMD EPYC)."]}}